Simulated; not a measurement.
{"material": "amorphous Hf₄₆Al₂₉Sc₁₃Si₁₂ oxide", "family": "amorphous high-κ oxides", "design": {"base": "Hf", "second": "Al", "second_percent": 29, "third": "Sc", "third_percent": 13, "fourth": "Si", "fourth_percent": 12, "nitrogen": 0}, "nominal_atomic_percent": {"Al": 10.39, "Hf": 16.49, "O": 64.16, "Sc": 4.66, "Si": 4.3}, "method": "One cell of this glass, which learned potentials quenched from the melt and DFT then relaxed. One cell's values scatter about the glass's. Springs kept the hot anions from pairing. So fast a quench leaves more disorder than a real glass has, and the composition may really crystallise or unmix. VASP then calculated the cells in r²SCAN+rVV10 at one k-point, without spin. A cell counts as relaxed if no force is over 0.15 eV/Å. A learned potential proposes how the ions follow a strain or a field, and directions in which it slides are pinned. That can leave one cell's modulus a fifth too high. The moduli are Voigt's averages, an upper bound. Neighbours are counted within 1.32 times the cation's usual distance to its three nearest anions, and their means are over the cations. The mean bond length averages each kind of bond's median. The formation energy is from the elements' crystals and molecules, whose runs had their own cutoff and k-meshes, with no correction. The electrons' responses are plain r²SCAN's. The spectrum is of independent electrons on a finer mesh, with the empty bands raised by HSE06's shift. Tauc's line is fitted where α is 30,000 to 200,000 per cm, and no gap is given where it ends well below the cells' lowest transitions. The index is at 633 nm, from ε∞ in a finite field, with that spectrum's dispersion.", "check_against_measurements": {"summary": "Against measurements on dense films and bulk glasses of oxides and oxynitrides, this method's mean error, and its root-mean-square error in a change, were: density 1% low and 5% (45 cases); Young's modulus 18% low and 21% (29 cases); index 1% high and 3% (34 cases); dielectric constant κ 3% low and 37% (76 cases); Tauc gap 13% low and 23% (31 cases, and 1 with no value). Over amorphous materials of all sorts, they were 1% high and 2% for 50 bond lengths, and 1% high and 13% for 53 coordination numbers. No formation energy or thermal conductivity was compared.", "properties": {"density": {"bar": "met", "least_change_taken_as_resolved": "12%"}, "Young's modulus": {"bar": "missed, with an error in a change of 21% (23% among films), against a bar of 11% and 64% for predicting no change", "least_change_taken_as_resolved": "26%"}, "refractive index": {"bar": "missed, with an error in a change of 4.1% among films, against a bar of 3.5% and 19% for predicting no change", "least_change_taken_as_resolved": "7%"}, "dielectric constant κ": {"bar": "missed, with an error in a change of 37% (45% among films), against a bar of 15% and 90% for predicting no change", "least_change_taken_as_resolved": "57%"}, "Tauc gap": {"bar": "missed, with an error in a change of 23%, against a bar of 9% and 39% for predicting no change", "least_change_taken_as_resolved": "26%"}, "mean bond length": {"bar": "missed, with an error in a change of 2.7% among films, against a bar of 2% and 22% for predicting no change", "least_change_taken_as_resolved": "4%"}, "mean coordination number": {"bar": "missed, with an error in a change of 13% (15% among films), against a bar of 10% and 69% for predicting no change", "least_change_taken_as_resolved": "17%"}}}, "atoms_in_the_cell": {"Al": 10, "Hf": 17, "O": 65, "Sc": 4, "Si": 5}, "density_g_per_cm3": 6.401, "youngs_modulus_gpa": 141.672, "mean_coordination": 5.444, "mean_bond_length_angstrom": 1.989, "formation_energy_ev_per_atom": -3.491, "bulk_modulus_gpa": 129.166, "shear_modulus_gpa": 53.778, "failures": [], "structure_from_the_learned_potential": {"cubic_cell_side_angstrom": 10.683, "positions_angstrom": {"Al": [[1.329, 7.006, 2.574], [10.171, 4.168, 9.862], [6.724, 0.191, 8.63], [4.865, 9.687, 2.206], [4.176, 9.336, 8.04], [8.293, 1.259, 2.883], [3.516, 3.122, 6.397], [9.295, 9.384, 8.839], [4.434, 3.257, 3.645], [10.423, 10.297, 6.01]], "Hf": [[0.254, 1.886, 0.667], [1.397, 9.764, 9.477], [6.261, 4.425, 5.935], [9.773, 6.91, 0.102], [6.61, 7.517, 8.435], [7.516, 6.464, 3.358], [8.88, 7.377, 6.096], [0.755, 1.662, 3.914], [6.558, 9.71, 5.349], [7.365, 9.161, 0.78], [4.991, 4.422, 9.133], [0.789, 1.942, 7.514], [4.797, 6.385, 1.895], [9.374, 9.041, 3.433], [0.987, 5.243, 7.603], [5.66, 1.931, 0.72], [3.322, 6.354, 4.579]], "O": [[2.273, 7.884, 9.926], [1.881, 3.582, 6.854], [8.835, 5.182, 10.526], [7.197, 0.487, 6.966], [9.638, 1.3, 6.514], [5.537, 1.334, 9.214], [8.676, 7.809, 1.763], [0.787, 8.713, 2.623], [10.286, 10.679, 4.176], [5.317, 6.555, 3.903], [5.725, 8.219, 1.629], [1.091, 10.592, 0.855], [5.844, 9.396, 8.802], [2.954, 5.348, 8.736], [4.321, 6.041, 10.568], [4.039, 4.685, 5.483], [1.017, 1.203, 9.396], [3.292, 9.525, 1.541], [6.614, 5.56, 1.782], [8.424, 10.339, 2.122], [3.075, 7.161, 2.61], [8.72, 7.931, 8.038], [7.651, 3.086, 6.425], [4.992, 3.43, 7.404], [8.078, 10.385, 9.665], [6.265, 5.556, 8.104], [2.381, 9.136, 7.568], [7.698, 1.034, 4.583], [1.377, 5.929, 3.984], [1.624, 2.394, 2.188], [8.795, 4.867, 2.951], [9.508, 7.123, 4.117], [0.163, 5.882, 9.278], [10.187, 5.819, 6.368], [6.724, 8.047, 6.486], [4.759, 10.054, 6.492], [7.565, 7.642, 10.195], [2.959, 8.447, 5.074], [0.441, 6.292, 1.32], [9.895, 1.878, 2.505], [1.039, 3.663, 0.068], [4.343, 2.331, 2.079], [6.042, 3.575, 4.222], [5.081, 10.166, 3.894], [8.798, 9.409, 5.611], [10.6, 10.133, 7.94], [7.332, 8.518, 3.863], [3.719, 2.622, 10.125], [3.602, 2.168, 4.859], [0.375, 8.549, 5.927], [2.186, 0.136, 3.417], [7.222, 2.236, 1.898], [10.343, 8.795, 10.117], [3.16, 1.668, 7.604], [9.304, 2.745, 10.669], [3.44, 10.517, 9.347], [6.195, 3.707, 10.532], [1.331, 0.695, 5.879], [7.62, 5.853, 5.359], [0.165, 3.252, 4.829], [5.874, 10.631, 1.051], [4.387, 7.554, 8.424], [10.477, 3.56, 8.212], [2.171, 6.624, 6.521], [3.718, 4.664, 2.682]], "Sc": [[2.752, 3.562, 1.184], [7.965, 4.073, 1.243], [3.411, 0.042, 5.082], [10.256, 5.046, 4.389]], "Si": [[3.869, 1.383, 9.022], [1.904, 8.213, 6.292], [3.324, 6.794, 9.429], [1.864, 9.895, 2.131], [8.096, 1.596, 6.099]]}}, "structure_relaxed_by_dft": {"cubic_cell_side_angstrom": 10.656, "positions_angstrom": {"Al": [[1.32, 6.978, 2.577], [10.134, 4.163, 9.823], [6.714, 0.193, 8.608], [4.848, 9.663, 2.194], [4.164, 9.312, 8.036], [8.273, 1.256, 2.872], [3.516, 3.104, 6.383], [9.269, 9.366, 8.822], [4.43, 3.244, 3.63], [10.395, 10.272, 5.992]], "Hf": [[0.256, 1.893, 0.664], [1.388, 9.75, 9.458], [6.242, 4.429, 5.927], [9.745, 6.895, 0.1], [6.598, 7.5, 8.404], [7.496, 6.448, 3.341], [8.873, 7.35, 6.076], [0.761, 1.667, 3.903], [6.545, 9.683, 5.33], [7.347, 9.138, 0.78], [4.976, 4.411, 9.102], [0.784, 1.937, 7.484], [4.782, 6.369, 1.896], [9.366, 9.017, 3.42], [0.992, 5.217, 7.578], [5.643, 1.928, 0.709], [3.318, 6.327, 4.57]], "O": [[2.252, 7.866, 9.916], [1.886, 3.562, 6.836], [8.799, 5.172, 10.485], [7.183, 0.477, 6.946], [9.614, 1.297, 6.483], [5.524, 1.327, 9.194], [8.648, 7.776, 1.762], [0.786, 8.684, 2.619], [10.268, 10.655, 4.157], [5.311, 6.538, 3.902], [5.709, 8.191, 1.631], [1.069, 10.571, 0.865], [5.837, 9.368, 8.782], [2.934, 5.329, 8.705], [4.276, 5.99, 10.561], [4.045, 4.678, 5.501], [1.031, 1.208, 9.375], [3.281, 9.499, 1.516], [6.591, 5.547, 1.763], [8.402, 10.309, 2.118], [3.063, 7.152, 2.604], [8.704, 7.92, 8.014], [7.628, 3.085, 6.419], [4.985, 3.392, 7.394], [8.057, 10.365, 9.652], [6.236, 5.545, 8.06], [2.373, 9.112, 7.558], [7.675, 1.033, 4.566], [1.378, 5.905, 3.987], [1.628, 2.409, 2.182], [8.77, 4.845, 2.934], [9.5, 7.098, 4.099], [0.158, 5.88, 9.244], [10.176, 5.803, 6.346], [6.715, 8.016, 6.464], [4.749, 10.015, 6.483], [7.571, 7.626, 10.161], [2.943, 8.444, 5.053], [0.43, 6.255, 1.332], [9.874, 1.881, 2.503], [1.032, 3.673, 0.057], [4.327, 2.348, 2.06], [6.035, 3.583, 4.204], [5.064, 10.142, 3.88], [8.777, 9.386, 5.588], [10.572, 10.118, 7.918], [7.317, 8.49, 3.853], [3.7, 2.623, 10.09], [3.585, 2.17, 4.836], [0.365, 8.522, 5.921], [2.185, 0.142, 3.405], [7.203, 2.223, 1.883], [10.313, 8.782, 10.101], [3.157, 1.638, 7.568], [9.275, 2.737, 10.632], [3.437, 10.486, 9.344], [6.184, 3.695, 10.494], [1.333, 0.684, 5.855], [7.619, 5.83, 5.341], [0.169, 3.246, 4.847], [5.856, 10.602, 1.044], [4.373, 7.532, 8.433], [10.445, 3.546, 8.182], [2.179, 6.605, 6.508], [3.691, 4.665, 2.721]], "Sc": [[2.734, 3.593, 1.18], [7.938, 4.059, 1.23], [3.402, 0.033, 5.079], [10.219, 5.026, 4.373]], "Si": [[3.856, 1.38, 8.997], [1.9, 8.193, 6.277], [3.297, 6.767, 9.421], [1.859, 9.868, 2.124], [8.069, 1.596, 6.082]]}}, "run_times": ["melt and quench on the learned potential PET-MAD-S 1.6 (with VASP's single points, to correct its pressure), 6 runs (98 to 103 atoms): 6,088 to 6,883 s each on 4 vCPUs (AMD EPYC).", "r²SCAN+rVV10 relaxation in VASP, 6 runs (98 to 103 atoms): 338 to 1,543 s each on 16 vCPUs (AMD EPYC, Intel Xeon).", "r²SCAN response to a field in VASP, 4 runs (98 to 103 atoms): 1,117 to 2,321 s each on 16 vCPUs (AMD EPYC, Intel Xeon).", "r²SCAN+rVV10 force constants in VASP, 4 runs (98 to 103 atoms): 706 to 1,194 s each on 16 vCPUs (AMD EPYC, Intel Xeon).", "r²SCAN+rVV10 elastic constants in VASP, 6 runs (98 to 103 atoms): 1,019 to 1,922 s each on 16 vCPUs (AMD EPYC, Intel Xeon).", "HSE06 levels in VASP, 4 runs (98 to 103 atoms): 182 to 231 s each on 16 vCPUs (AMD EPYC).", "r²SCAN optical spectrum in VASP, 4 runs (98 to 103 atoms): 528 to 851 s each on 16 vCPUs (AMD EPYC, Intel Xeon)."]}